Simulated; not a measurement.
{"material": "amorphous Zr₀.₆Al₀.₄O₁.₈ on monolayer WS₂", "family": "amorphous insulators on monolayer channels", "design": {"channel": "WS2", "host": "Zr", "guest": "Al", "share": 0.4, "nitrogen": 0}, "what": "one periodic stack of amorphous Zr₀.₆Al₀.₄O₁.₈ and monolayer WS₂, with two interfaces", "formula": "Al16W12Zr24H8O76S24", "method": "A stack is periodic, with one perfect trigonal prismatic sheet of 12 formula units between the two faces of a film of the insulator. The film was melted and quenched alone by the learned potential PET-MAD, with every mass set to 25 u, and four hydrogens on each face, which extra anions balance (two H₂O in an oxide). Restraints kept it within 21 Å, the anions apart, and each hydrogen on an anion near its face. That potential, with D3's dispersion, laid the sheet on the film and set the stack's height. Then r²SCAN+rVV10 relaxed its atoms for up to about eight steps at Γ, and r²SCAN at one other k-point lined up the sheet and the film's middle by the potentials at their atoms. The insulator's edges are medians over 6 cells of the glass alone, which PET-MAD quenched and r²SCAN relaxed. They are from PBE0 with 1/ε∞ of exact exchange, in one snapshot of PET-MAD's zero-point and 300 K vibrations. The sheet is cut from the 2H crystal, as r²SCAN+rVV10 relaxes that. Its edges are the free sheet's in HSE06, each moved as spin–orbit coupling moves r²SCAN's. The code is our DFT code, but for the crystal, the spin–orbit shifts and the glass's ε∞, which are VASP's.", "check_against_measurements": {"summary": "This method failed its check, against 20 barriers for holes by photoemission on MoS₂ and WS₂ of one or more layers. A change of insulator was 1.31 eV off (root mean square), where 0.5 was allowed and predicting no change gives 1.28. The values were 1.0 eV off, and the worst, one each of TiO₂ and ZnO, 2.5 eV. Three changes of channel on silica were 0.95 eV off, against 0.57. Six conduction edges by internal photoemission were from 0.4 eV too low to 1.4 eV too high. These figures are from before hydrogen was tethered to the anions in the melt. The channel's gap, which the barrier for electrons subtracts, is unchecked, as are the density, the permittivity and the bonds.", "properties": {}}, "caveats": ["The barriers rest on the dipoles of the film's faces, which the potential and the assumed amount of hydrogen set, and the standard errors leave that out. The potential feels no long-range field, and nothing keeps a film unpolarised. So a stack's barriers are for the film's middle, between faces whose own can differ by 2 eV. An insulator that is grown on a sheet may meet it quite differently, and its screening of the sheet's gap isn't included.", "A stack has a gap if r²SCAN gives it over 0.3 eV at its one k-point. The others are averaged in, and the mean is unsound if they are the majority.", "By our own rule, a cell is partly crystallised if its cations' strongest Bragg peak is over half a perfect crystal's. Glassy ones have 0.15 to 0.4 of it, and some lie between.", "The hybrid's gaps of these glasses can miss those of real films by about 2 eV either way. Silica's is 9.9 eV against a measured 8.9 (Afanas'ev and Stesmans, 2000).", "The quick quench leaves defects in some films, such as molecules of water, or silicon with under four anions."], "against_photoemission": "This very pair wasn't compared. In the check's ZrO₂ on monolayer WS₂, the barrier for holes is 0.57 eV below one group's measured value. This design may miss by another amount.", "this_stack": {"electron_barrier_ev": 1.805, "hole_barrier_ev": 2.185, "r2scan_gap_at_one_k_point_ev": 2.399}, "mean_of_all_stacks": {"electron_barrier_ev": 1.717, "hole_barrier_ev": 2.273, "percent_with_a_gap": 100.0}, "partly_crystallised": false, "strongest_bragg_peak_of_the_cations": 0.413, "closest_pair_across_without_hydrogen": {"atoms": "S–O", "angstrom": 2.68}, "hydrogens_on_no_anion": 0, "quench_ps": 14.4, "structure_from_learned_potential": {"lattice_angstrom": [[10.97, 0.0, 0.0], [-5.485, 9.5, 0.0], [0.0, 0.0, 23.366]], "sites_fractional": [["W", 0.1485, 0.6671, 0.0579], ["S", 0.8164, 0.3345, 0.9925], ["S", 0.8165, 0.3346, 0.1264], ["W", 0.3156, 0.0016, 0.058], ["S", 0.9812, 0.6668, 0.9919], ["S", 0.9842, 0.6679, 0.1255], ["W", 0.1498, 0.1674, 0.0597], ["S", 0.815, 0.8337, 0.9931], ["S", 0.8176, 0.8353, 0.1272], ["W", 0.3165, 0.5009, 0.0598], ["S", 0.9833, 0.1677, 0.9929], ["S", 0.9832, 0.1685, 0.1264], ["W", 0.4832, 0.835, 0.0593], ["S", 0.1501, 0.5, 0.9925], ["S", 0.15, 0.5031, 0.1258], ["W", 0.4829, 0.3338, 0.0603], ["S", 0.1486, 0.0014, 0.9919], ["S", 0.1502, 0.0007, 0.1259], ["W", 0.6499, 0.6681, 0.0606], ["S", 0.317, 0.3342, 0.9935], ["S", 0.3159, 0.3346, 0.1269], ["W", 0.8161, 0.001, 0.0598], ["S", 0.4839, 0.6678, 0.9937], ["S", 0.482, 0.669, 0.1267], ["W", 0.6501, 0.1674, 0.0595], ["S", 0.3171, 0.8343, 0.9912], ["S", 0.3129, 0.8348, 0.1231], ["W", 0.8161, 0.5005, 0.0595], ["S", 0.4843, 0.1692, 0.9924], ["S", 0.4817, 0.1651, 0.1262], ["W", 0.9825, 0.8343, 0.0593], ["S", 0.6489, 0.5011, 0.9936], ["S", 0.6504, 0.5011, 0.127], ["W", 0.9828, 0.3346, 0.0595], ["S", 0.6501, 0.0007, 0.9926], ["S", 0.6487, 0.0004, 0.1265], ["O", 0.6119, 0.3548, 0.2752], ["Al", 0.6036, 0.196, 0.7139], ["O", 0.6661, 0.2205, 0.4882], ["O", 0.8759, 0.3321, 0.8208], ["Zr", 0.627, 0.5918, 0.4429], ["O", 0.4386, 0.7005, 0.6997], ["O", 0.3633, 0.1018, 0.504], ["Zr", 0.1741, 0.0958, 0.7816], ["O", 0.1323, 0.3509, 0.3521], ["Zr", 0.0519, 0.6956, 0.6127], ["O", 0.6383, 0.9197, 0.4161], ["O", 0.3373, 0.7838, 0.3323], ["Al", 0.0581, 0.2365, 0.6702], ["O", 0.7612, 0.8865, 0.5613], ["O", 0.606, 0.0317, 0.5873], ["Zr", 0.5291, 0.1583, 0.5639], ["O", 0.5144, 0.0089, 0.7178], ["O", 0.8358, 0.6146, 0.2532], ["Al", 0.4081, 0.2712, 0.6685], ["O", 0.7409, 0.7502, 0.7273], ["O", 0.7591, 0.522, 0.4171], ["O", 0.1934, 0.4113, 0.6619], ["O", 0.5732, 0.0331, 0.8544], ["O", 0.0327, 0.1853, 0.744], ["Zr", 0.0382, 0.2605, 0.4902], ["O", 0.4518, 0.4058, 0.4514], ["Al", 0.5539, 0.63, 0.7077], ["O", 0.6233, 0.625, 0.5259], ["Zr", 0.3296, 0.275, 0.5172], ["O", 0.3217, 0.7725, 0.7916], ["O", 0.6948, 0.9337, 0.6622], ["O", 0.7594, 0.525, 0.7842], ["O", 0.1811, 0.6855, 0.5515], ["O", 0.5089, 0.432, 0.7025], ["O", 0.0211, 0.9924, 0.342], ["O", 0.2907, 0.8173, 0.456], ["O", 0.6618, 0.2766, 0.3666], ["O", 0.3358, 0.5087, 0.892], ["O", 0.2336, 0.392, 0.5393], ["O", 0.4905, 0.5677, 0.7825], ["O", 0.4252, 0.0593, 0.2762], ["Al", 0.9593, 0.306, 0.3554], ["O", 0.7836, 0.3284, 0.7105], ["Zr", 0.85, 0.4229, 0.4941], ["O", 0.0786, 0.2307, 0.8566], ["O", 0.2709, 0.5801, 0.4381], ["Zr", 0.8407, 0.9663, 0.7209], ["O", 0.8253, 0.7861, 0.4377], ["Zr", 0.2377, 0.6165, 0.7376], ["O", 0.7798, 0.8253, 0.3], ["O", 0.9834, 0.9169, 0.7672], ["Al", 0.3145, 0.8645, 0.2717], ["O", 0.2811, 0.0839, 0.3876], ["O", 0.951, 0.7001, 0.3494], ["O", 0.4356, 0.7183, 0.5826], ["O", 0.4698, 0.0288, 0.4031], ["Al", 0.8628, 0.4418, 0.7731], ["Al", 0.2538, 0.3989, 0.8358], ["O", 0.8526, 0.5902, 0.5368], ["O", 0.2374, 0.7134, 0.6596], ["O", 0.0388, 0.4414, 0.5187], ["Al", 0.9521, 0.7225, 0.4241], ["O", 0.5085, 0.6378, 0.3905], ["O", 0.7564, 0.3462, 0.583], ["Al", 0.3013, 0.9811, 0.4441], ["Al", 0.9702, 0.2523, 0.8014], ["O", 0.0904, 0.9043, 0.448], ["Zr", 0.9349, 0.9284, 0.5119], ["O", 0.2547, 0.9963, 0.8201], ["Zr", 0.6933, 0.5193, 0.5914], ["O", 0.4105, 0.8271, 0.2222], ["Zr", 0.4604, 0.2029, 0.3417], ["O", 0.8906, 0.2061, 0.6445], ["O", 0.0182, 0.5988, 0.7506], ["O", 0.3255, 0.2933, 0.815], ["O", 0.0306, 0.853, 0.5684], ["O", 0.6084, 0.6294, 0.633], ["O", 0.004, 0.0532, 0.6531], ["O", 0.4019, 0.3462, 0.3362], ["O", 0.2658, 0.1333, 0.7064], ["Al", 0.601, 0.7306, 0.5769], ["O", 0.8077, 0.0655, 0.7916], ["Zr", 0.6787, 0.1285, 0.4149], ["O", 0.3066, 0.2304, 0.607], ["Zr", 0.4504, 0.8717, 0.6441], ["Zr", 0.4198, 0.7817, 0.403], ["Zr", 0.2166, 0.5342, 0.5909], ["O", 0.1556, 0.4372, 0.7873], ["O", 0.5409, 0.2328, 0.6512], ["Al", 0.1154, 0.066, 0.4063], ["O", 0.082, 0.8402, 0.6769], ["Zr", 0.4191, 0.9796, 0.7979], ["O", 0.8217, 0.1251, 0.3482], ["Zr", 0.8121, 0.9382, 0.3675], ["Al", 0.1684, 0.6394, 0.4774], ["O", 0.9048, 0.3018, 0.4305], ["Zr", 0.317, 0.4275, 0.3883], ["Zr", 0.9161, 0.7154, 0.7321], ["O", 0.346, 0.981, 0.6108], ["O", 0.9541, 0.056, 0.4403], ["O", 0.5334, 0.3527, 0.5517], ["O", 0.8498, 0.6043, 0.6555], ["Zr", 0.539, 0.4204, 0.7877], ["Zr", 0.1627, 0.0184, 0.6201], ["O", 0.0206, 0.4963, 0.6281], ["O", 0.1994, 0.2439, 0.4409], ["O", 0.1528, 0.8533, 0.2579], ["Al", 0.86, 0.3493, 0.641], ["O", 0.8799, 0.1417, 0.5366], ["O", 0.5282, 0.2215, 0.7755], ["Zr", 0.7946, 0.4802, 0.3274], ["O", 0.1095, 0.106, 0.5365], ["O", 0.0085, 0.6074, 0.4489], ["O", 0.9251, 0.4196, 0.3162], ["Al", 0.7768, 0.0464, 0.5977], ["Zr", 0.9714, 0.8248, 0.286], ["H", 0.4652, 0.7914, 0.2396], ["H", 0.7838, 0.5833, 0.2179], ["H", 0.4877, 0.0988, 0.2439], ["H", 0.5743, 0.401, 0.2522], ["H", 0.3709, 0.6068, 0.885], ["H", 0.0468, 0.2077, 0.8961], ["H", 0.6316, 0.1294, 0.8667], ["H", 0.7218, 0.0419, 0.813]]}, "structure_after_r2scan": {"lattice_angstrom": [[10.97, 0.0, 0.0], [-5.485, 9.5, 0.0], [0.0, 0.0, 23.366]], "sites_fractional": [["W", 0.1743, 0.7413, 0.0555], ["S", 0.8412, 0.4078, 0.9887], ["S", 0.8402, 0.4075, 0.1232], ["W", 0.3401, 0.0746, 0.0542], ["S", 0.007, 0.7405, 0.9883], ["S", 0.0077, 0.7411, 0.1228], ["W", 0.1737, 0.24, 0.0568], ["S", 0.8406, 0.9082, 0.9883], ["S", 0.8402, 0.9064, 0.1228], ["W", 0.3404, 0.574, 0.0558], ["S", 0.0072, 0.241, 0.9899], ["S", 0.0064, 0.2408, 0.1235], ["W", 0.507, 0.9077, 0.0549], ["S", 0.174, 0.5741, 0.9887], ["S", 0.1744, 0.5755, 0.1232], ["W", 0.5069, 0.4069, 0.0559], ["S", 0.1724, 0.0748, 0.988], ["S", 0.1743, 0.0727, 0.1229], ["W", 0.6738, 0.7408, 0.055], ["S", 0.3392, 0.405, 0.99], ["S", 0.3409, 0.4077, 0.1236], ["W", 0.8398, 0.0736, 0.0562], ["S", 0.5064, 0.7401, 0.988], ["S", 0.5085, 0.7418, 0.1219], ["W", 0.6742, 0.2408, 0.0557], ["S", 0.3403, 0.9072, 0.9873], ["S", 0.3411, 0.9106, 0.121], ["W", 0.8406, 0.574, 0.0557], ["S", 0.5085, 0.242, 0.9879], ["S", 0.5063, 0.2395, 0.1224], ["W", 0.0071, 0.9073, 0.0554], ["S", 0.6734, 0.5732, 0.9883], ["S", 0.6736, 0.5744, 0.1226], ["W", 0.0076, 0.4087, 0.0562], ["S", 0.675, 0.0749, 0.9884], ["S", 0.6724, 0.0732, 0.1231], ["O", 0.6081, 0.3357, 0.2759], ["Al", 0.5965, 0.1847, 0.7138], ["O", 0.6618, 0.193, 0.4901], ["O", 0.874, 0.3147, 0.821], ["Zr", 0.6215, 0.5718, 0.4463], ["O", 0.4296, 0.6763, 0.7058], ["O", 0.3593, 0.0811, 0.504], ["Zr", 0.1686, 0.0825, 0.7851], ["O", 0.1289, 0.3312, 0.3516], ["Zr", 0.0333, 0.6669, 0.6102], ["O", 0.6353, 0.9016, 0.4165], ["O", 0.3365, 0.7647, 0.3292], ["Al", 0.0508, 0.2083, 0.6682], ["O", 0.746, 0.849, 0.5695], ["O", 0.5971, 0.0056, 0.5888], ["Zr", 0.5194, 0.1338, 0.566], ["O", 0.5062, 0.9979, 0.7165], ["O", 0.83, 0.5942, 0.2569], ["Al", 0.3921, 0.2571, 0.6734], ["O", 0.7424, 0.7327, 0.7244], ["O", 0.7458, 0.496, 0.4205], ["O", 0.1869, 0.3791, 0.6578], ["O", 0.5663, 0.0008, 0.8527], ["O", 0.0254, 0.1647, 0.743], ["Zr", 0.0314, 0.2333, 0.4922], ["O", 0.4435, 0.3887, 0.4532], ["Al", 0.5485, 0.6093, 0.7139], ["O", 0.6176, 0.5917, 0.5309], ["Zr", 0.3247, 0.2556, 0.5184], ["O", 0.3032, 0.7669, 0.7873], ["O", 0.6827, 0.9119, 0.667], ["O", 0.7563, 0.5045, 0.7829], ["O", 0.1651, 0.6511, 0.5495], ["O", 0.4756, 0.4087, 0.7147], ["O", 0.0153, 0.9737, 0.3433], ["O", 0.2908, 0.8033, 0.4552], ["O", 0.6548, 0.2567, 0.3678], ["O", 0.3256, 0.5179, 0.8852], ["O", 0.2302, 0.3768, 0.5361], ["O", 0.5317, 0.5774, 0.7925], ["O", 0.4228, 0.0339, 0.2738], ["Al", 0.9572, 0.2896, 0.3572], ["O", 0.7802, 0.3023, 0.7107], ["Zr", 0.8417, 0.396, 0.4977], ["O", 0.0716, 0.218, 0.8558], ["O", 0.2621, 0.5631, 0.4366], ["Zr", 0.8369, 0.945, 0.7215], ["O", 0.8221, 0.7635, 0.4466], ["Zr", 0.2208, 0.6037, 0.7371], ["O", 0.7735, 0.8105, 0.3009], ["O", 0.9833, 0.8994, 0.7686], ["Al", 0.301, 0.8407, 0.2698], ["O", 0.279, 0.0694, 0.3869], ["O", 0.9378, 0.6804, 0.3541], ["O", 0.4278, 0.6902, 0.5862], ["O", 0.465, 0.0082, 0.4008], ["Al", 0.8565, 0.42, 0.7722], ["Al", 0.2407, 0.3867, 0.8363], ["O", 0.8529, 0.5612, 0.5457], ["O", 0.2343, 0.6959, 0.6568], ["O", 0.0053, 0.3878, 0.53], ["Al", 0.9513, 0.7084, 0.4287], ["O", 0.5035, 0.6193, 0.3927], ["O", 0.7445, 0.3146, 0.586], ["Al", 0.298, 0.9655, 0.443], ["Al", 0.9573, 0.2262, 0.7997], ["O", 0.0925, 0.8879, 0.4471], ["Zr", 0.9204, 0.9132, 0.5162], ["O", 0.2569, 0.9949, 0.826], ["Zr", 0.6808, 0.483, 0.5967], ["O", 0.3572, 0.7759, 0.2141], ["Zr", 0.4557, 0.1813, 0.3396], ["O", 0.8847, 0.179, 0.6414], ["O", 0.0117, 0.5776, 0.7506], ["O", 0.3191, 0.2858, 0.8179], ["O", 0.0235, 0.8342, 0.5675], ["O", 0.5891, 0.5874, 0.6383], ["O", 0.996, 0.0257, 0.6534], ["O", 0.4005, 0.3283, 0.3374], ["O", 0.2575, 0.1084, 0.7095], ["Al", 0.5877, 0.6914, 0.5818], ["O", 0.8024, 0.0422, 0.7932], ["Zr", 0.673, 0.109, 0.4154], ["O", 0.2992, 0.2119, 0.6092], ["Zr", 0.4474, 0.8489, 0.6475], ["Zr", 0.4169, 0.7637, 0.4007], ["Zr", 0.2087, 0.5095, 0.5922], ["O", 0.1529, 0.4223, 0.7825], ["O", 0.5375, 0.2376, 0.6537], ["Al", 0.1112, 0.0465, 0.4073], ["O", 0.073, 0.8147, 0.6745], ["Zr", 0.4147, 0.9724, 0.7982], ["O", 0.8171, 0.1099, 0.348], ["Zr", 0.8088, 0.926, 0.3676], ["Al", 0.1686, 0.6306, 0.475], ["O", 0.9028, 0.281, 0.4323], ["Zr", 0.3131, 0.4081, 0.3886], ["Zr", 0.9123, 0.6967, 0.733], ["O", 0.3444, 0.9682, 0.6126], ["O", 0.9488, 0.0345, 0.44], ["O", 0.5285, 0.326, 0.5496], ["O", 0.8401, 0.5775, 0.6584], ["Zr", 0.5361, 0.407, 0.7968], ["Zr", 0.1604, 0.9954, 0.6198], ["O", 0.0167, 0.4758, 0.6345], ["O", 0.1929, 0.2242, 0.441], ["O", 0.1437, 0.8402, 0.2612], ["Al", 0.8569, 0.3236, 0.6411], ["O", 0.8728, 0.0865, 0.5361], ["O", 0.5257, 0.2064, 0.7776], ["Zr", 0.7874, 0.4606, 0.3312], ["O", 0.1096, 0.0888, 0.5364], ["O", 0.0, 0.5851, 0.4525], ["O", 0.9217, 0.4051, 0.3202], ["Al", 0.7642, 0.0139, 0.5997], ["Zr", 0.9612, 0.8041, 0.2892], ["H", 0.3925, 0.7171, 0.2281], ["H", 0.7842, 0.5608, 0.2206], ["H", 0.4896, 0.0724, 0.2428], ["H", 0.5696, 0.3847, 0.2552], ["H", 0.3945, 0.6075, 0.8697], ["H", 0.0386, 0.2007, 0.8952], ["H", 0.6184, 0.083, 0.8766], ["H", 0.7148, 0.0168, 0.8139]]}, "definitions": "The barrier for holes is the channel's valence edge less the insulator's, and that for electrons is the insulator's conduction edge less the channel's. By our own rule, the glass's valence edge passes over one filled level for every 20 anions, which in oxides usually puts it 0.2 to 0.7 eV under the highest, and with nitrogen can put it further. Its conduction edge passes over up to as many empty levels that are spread over fewer than ten atoms.", "run_times": ["r²SCAN and HSE06 on the channel in our DFT code, 2 runs (3 to 12 atoms): 22 to 28 s each on 16 vCPUs (AMD EPYC, Intel Xeon).", "melt, quench and vibrations of the glass with PET-MAD, 6 runs (112 atoms): 2,454 to 3,212 s each on 4 vCPUs (AMD EPYC).", "r²SCAN relaxation of the glass in our DFT code, 6 runs (112 atoms): 98 to 473 s each on 16 vCPUs (AMD EPYC, Intel Xeon).", "levels of the glass in our DFT code, once with HSE06 and twice with dielectric-dependent PBE0, 6 runs (112 atoms): 279 to 484 s each on 16 vCPUs (AMD EPYC, Intel Xeon).", "melt and quench of the film with PET-MAD, 16 runs (124 atoms): 737 to 2,290 s each on 4 vCPUs (AMD EPYC, Intel Xeon).", "relaxation of the sheet on the film with PET-MAD and D3, 16 runs (160 atoms): 264 to 735 s each on 4 vCPUs (AMD EPYC, Intel Xeon).", "r²SCAN+rVV10 relaxation of the stack in our DFT code, 16 runs (160 atoms): 63 to 152 s each on 16 vCPUs (AMD EPYC, Intel Xeon)."]}